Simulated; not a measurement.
{"formula": "Hg2Ge2AsP3", "space_group": "C2", "property": "phonon spectrum", "method": {"name": "harmonic phonons by finite displacements in r²SCAN", "program": "The DFT code for the forces and phonopy 4.13 for the dynamical matrices, with our own scripts for the force constants, their interpolation and the sums", "known_error": "In our tests on crystals that r²SCAN makes metals without moments, the entropy at 298 K was typically 2% from the measured one and at worst 13% too low (13 crystals), the highest optical frequency at Γ, without any longitudinal shift, typically 4% and at worst 14% (14), and the zone's boundary wasn't tested. Those tests had phonopy's usual interpolation, and not this one, which hasn't been tested against measurement. It's least sure for the softest sound waves, which it can make too stiff or too soft, and so for the displacements, above all in layers, chains or molecules."}, "notes": ["The force constants are from frozen waves at 6 distinct wavevectors, on a superlattice that is at least 11 Å across.", "The electrons are smeared by 0.15 eV, which weakens any anomaly that comes from the Fermi surface.", "The sums over the modes are given whether or not the crystal survives to each temperature, and leave out anharmonicity, thermal expansion and the electrons' part.", "The k-points can move a metal's low modes far: in our tests a denser mesh raised one by half in one metal, and made a large imaginary one real in another.", "An instability that the Fermi surface causes between the calculated wavevectors could be missed, as could a weak one to a uniform strain.", "The Debye temperature is that of a Debye spectrum with the same mean frequency, and can lie far from the usual one, which rests on the sound waves.", "Wavevectors q are in the reciprocal axes of the conventional cell.", "The values leave out spin–orbit coupling.", "The remaining notes are on the crystal's structure and ground state.", "The ground state's two gaps alone don't show whether spin–orbit coupling has inverted the bands."], "caution": "Some of these results are doubtful; see the notes after them.", "values": {"has_imaginary_modes": false, "highest_frequency_cm-1": 372, "optical_frequencies_at_gamma_cm-1": [35, 37, 55, 56, 90, 95, 150, 159, 188, 200, 240, 252, 272, 274, 295, 314, 325, 345, 347, 357, 371], "frequencies_at_zone_boundary_cm-1": {"q = (1, 0, 0)": [27, 32, 45, 45, 48, 49, 85, 94, 135, 138, 157, 172, 186, 240, 258, 269, 284, 291, 327, 337, 339, 357, 364, 368], "q = (1/2, 1/2, 1/2)": [31, 34, 42, 44, 51, 52, 90, 99, 129, 136, 169, 177, 192, 236, 256, 273, 283, 285, 326, 332, 341, 355, 360, 368], "q = (0, 0, 1/2)": [33, 39, 44, 54, 54, 65, 95, 106, 113, 139, 161, 168, 196, 235, 250, 263, 281, 297, 312, 342, 342, 347, 367, 372], "q = (1/2, 1/2, 0)": [33, 39, 40, 55, 57, 68, 90, 101, 126, 140, 161, 176, 182, 235, 250, 270, 278, 286, 320, 329, 346, 359, 365, 371], "q = (1, 0, 1/2)": [36, 37, 40, 56, 58, 66, 84, 104, 126, 146, 162, 166, 186, 235, 252, 254, 288, 289, 323, 341, 342, 348, 365, 372]}, "dispersion_cm-1": {"(ζ, 0, 0)": {"ζ = 0": [0, 0, 0, 35, 37, 55, 56, 90, 95, 150, 159, 188, 200, 240, 252, 272, 274, 295, 314, 325, 345, 347, 357, 371], "ζ = 1/4*": [17, 18, 27, 36, 37, 54, 61, 89, 94, 151, 161, 187, 195, 239, 254, 271, 276, 294, 316, 327, 342, 351, 357, 371], "ζ = 1/2*": [27, 30, 37, 40, 42, 52, 79, 90, 94, 152, 166, 182, 187, 239, 258, 269, 281, 292, 320, 332, 340, 356, 357, 370], "ζ = 3/4*": [28, 32, 43, 43, 47, 49, 85, 94, 111, 152, 164, 171, 186, 240, 259, 269, 284, 291, 325, 336, 339, 357, 361, 369], "ζ = 1": [27, 32, 45, 45, 48, 49, 85, 94, 135, 138, 157, 172, 186, 240, 258, 269, 284, 291, 327, 337, 339, 357, 364, 368]}, "(0, ζ, 0)": {"ζ = 0": [0, 0, 0, 35, 37, 55, 56, 90, 95, 150, 159, 188, 200, 240, 252, 272, 274, 295, 314, 325, 345, 347, 357, 371], "ζ = 1/4*": [26, 31, 38, 42, 53, 57, 71, 95, 100, 152, 155, 185, 193, 238, 251, 273, 276, 290, 316, 325, 345, 353, 360, 371], "ζ = 1/2*": [31, 40, 41, 51, 60, 70, 88, 102, 119, 148, 155, 180, 182, 236, 250, 274, 275, 286, 322, 326, 346, 359, 364, 370], "ζ = 3/4*": [32, 37, 45, 47, 53, 58, 88, 99, 135, 140, 157, 173, 184, 239, 254, 271, 284, 285, 327, 330, 343, 361, 365, 367], "ζ = 1": [27, 32, 45, 45, 48, 49, 85, 94, 135, 138, 157, 172, 186, 240, 258, 269, 284, 291, 327, 337, 339, 357, 364, 368]}, "(0, 0, ζ)": {"ζ = 0": [0, 0, 0, 35, 37, 55, 56, 90, 95, 150, 159, 188, 200, 240, 252, 272, 274, 295, 314, 325, 345, 347, 357, 371], "ζ = 1/8*": [17, 20, 31, 37, 39, 55, 61, 91, 96, 149, 160, 185, 199, 238, 253, 267, 280, 293, 314, 327, 343, 347, 359, 371], "ζ = 1/4*": [27, 32, 38, 43, 54, 55, 78, 93, 100, 147, 162, 179, 197, 237, 254, 263, 283, 293, 314, 334, 342, 346, 362, 372], "ζ = 3/8*": [31, 37, 42, 50, 56, 63, 92, 103, 104, 143, 161, 172, 197, 235, 251, 262, 282, 295, 313, 339, 344, 345, 366, 372], "ζ = 1/2": [33, 39, 44, 54, 54, 65, 95, 106, 113, 139, 161, 168, 196, 235, 250, 263, 281, 297, 312, 342, 342, 347, 367, 372]}}, "density_of_states": {"bin_width_cm-1": 20, "percent_of_modes": [0, 10, 13, 2, 7, 3, 3, 4, 7, 5, 0, 4, 5, 5, 7, 2, 6, 9, 8]}, "mean_frequency_cm-1": 194, "mean_frequency_by_element_cm-1": {"Hg": 62, "Ge": 187, "As": 178, "P": 292}, "debye_temperature_of_the_mean_frequency_K": 372, "widest_gap_cm-1": 35, "branch_groups": [{"branches": 13, "range_cm-1": [0, 200], "kinetic_energy_percent": {"Hg": 45, "Ge": 31, "As": 15}}, {"branches": 1, "range_cm-1": [235, 240], "kinetic_energy_percent": {"As": 42, "Ge": 39, "P": 17}}, {"branches": 4, "range_cm-1": [250, 297], "kinetic_energy_percent": {"P": 70, "As": 15, "Ge": 13}}, {"branches": 6, "range_cm-1": [312, 372], "kinetic_energy_percent": {"P": 80, "Ge": 19}}], "zero_point_energy_meV_per_atom": 36.0, "vibrational_free_energy_meV_per_atom": {"50 K": 35, "100 K": 30, "200 K": 9, "298 K": -22, "600 K": -159, "1000 K": -400}, "vibrational_entropy_J_per_K_mol_atoms": {"50 K": 6.3, "100 K": 13.8, "200 K": 26.0, "298 K": 34.6, "600 K": 51.2, "1000 K": 63.7}, "isochoric_heat_capacity_J_per_K_mol_atoms": {"50 K": 8.1, "100 K": 14.1, "200 K": 20.5, "298 K": 22.7, "600 K": 24.3, "1000 K": 24.7}, "isochoric_specific_heat_at_298_K_J_per_g_K": 0.254, "mean_on_site_force_constant_N_per_m": {"Hg": 76, "Ge": 188, "As": 161, "P": 167}, "rms_displacement_along_one_axis_at_298_K_Å": {"Hg": 0.138, "Ge": 0.089, "As": 0.098, "P": 0.096}, "rms_displacement_along_one_axis_at_0_K_Å": {"Hg": 0.043, "Ge": 0.041, "As": 0.041, "P": 0.049}, "rms_displacement_by_axis_at_298_K_Å": {"Hg": {"a": 0.142, "b": 0.138, "c": 0.133}, "Ge": {"a": 0.088, "b": 0.09, "c": 0.089}, "As": {"a": 0.113, "b": 0.092, "c": 0.099}, "P": {"a": 0.095, "b": 0.095, "c": 0.093}}}, "structure": {"cell": {"a": 12.421, "b": 5.773, "c": 5.803, "beta": 117.37}, "sites": [["Hg", "4c", 0.1303, 0, 0.8684], ["Ge", "4c", 0.1263, 0.4854, 0.38], ["As", "2a", 0, 0.7164, 0], ["P", "2b", 0, 0.2701, 0.5], ["P", "4c", 0.2494, 0.2365, 0.282]], "relaxed_in": "r²SCAN", "starting_structure": "a calculated one from the Open Quantum Materials Database"}, "ground_state": {"method": "r²SCAN", "program": "dft", "energy_above_hull_meV_per_atom": 22, "magnetic_order": "none"}, "notes_on_the_results": {"notes": ["For the interpolation, each force constant is shared among its pair's periodic images, with weights that fall as the seventh power of their distance, and the shares are then adjusted to meet Born and Huang's conditions of rotational invariance and zero stress. That leaves the modes at the superlattice's own wavevectors as they were calculated.", "The zone's boundary is listed only where a wave doubles the cell. The softest mode there has 89% of its kinetic energy on Hg, and moves the atoms mostly along b. Hg moves furthest.", "It's calculated as a metal, without LO–TO splitting, so if the real crystal has a gap, the top of each band of modes may be too low.", "The dispersion's lines are in the reciprocal axes of the conventional cell, and run from Γ up to the wave that doubles the primitive cell. A point with * is interpolated, which is least sure for the lowest branches, and can make a real mode imaginary, or an imaginary one real.", "The remaining notes are on the crystal's structure and ground state.", "In r²SCAN, a gap as narrow as this crystal's is often half the real one, or less."]}, "run_times": {"this_property": ["r²SCAN single point, 114 runs: from 22 s (8 atoms, 576 k-points) to 89 s (16 atoms, 288 k-points) on 16 vCPUs (AMD EPYC), summing to 96 min.", "phonopy, phonon spectrum and thermal properties from given force constants (8 atoms): 2 s on 4 vCPUs (AMD EPYC).", "phonopy, phonon spectrum and thermal properties from given force constants (8 atoms): 1 s on 1 vCPU (Intel Xeon).", "phonopy, phonon density of states from given force constants (8 atoms): 1 s on 1 vCPU (Intel Xeon).", "phonopy, phonon dispersion from given force constants (8 atoms): 1 s on 1 vCPU (Intel Xeon).", "Together these used 26 vCPU-hours."]}}